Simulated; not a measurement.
{"formula": "Ti3Te4", "space_group": "C2/m", "property": "Raman spectrum", "method": {"name": "harmonic modes at Γ, from force constants by displacements in r²SCAN", "program": "The DFT code, with our own scripts for the modes and their symmetries", "known_error": "In our tests on 8 metals, half of 23 measured Raman lines were met within 2.1%, but three were 13 to 15% off."}, "notes": ["Only a few kinds of bond are examined in naming a mode's motion, so it may also stretch others.", "The lines' areas aren't calculated.", "Scattering by magnons is left out.", "The k-points can move a metal's low modes far: in our tests a denser mesh raised one by half in one metal, and made a large imaginary one real in another.", "The values leave out spin–orbit coupling.", "The remaining notes are on the crystal's structure and ground state.", "A crystal with this formula and space group has been made, but this one began from another, predicted structure, and needn't have the same arrangement of atoms.", "r²SCAN can give a metal moments that are too large, or that the real one lacks, and can choose the wrong order."], "caution": "Some of these results are doubtful; see the notes after them.", "values": {"lines_allowed_by_symmetry": 9, "strongest_line_cm-1": null, "strongest_line_percent_of_area": null, "strongest_line_efficiency_1e-9_per_cm_per_sr": null, "total_efficiency_1e-9_per_cm_per_sr": null, "lines": [{"frequency_cm-1": 73, "symmetry": "Bg", "kinetic_energy_and_motion": "Te 84%, Ti 16%"}, {"frequency_cm-1": 82, "symmetry": "Ag", "kinetic_energy_and_motion": "Te 88%"}, {"frequency_cm-1": 110, "symmetry": "Ag", "kinetic_energy_and_motion": "Te 87%"}, {"frequency_cm-1": 118, "symmetry": "Bg", "kinetic_energy_and_motion": "Te 99%"}, {"frequency_cm-1": 125, "symmetry": "Ag", "kinetic_energy_and_motion": "Te 95%"}, {"frequency_cm-1": 140, "symmetry": "Ag", "kinetic_energy_and_motion": "Te 97%"}, {"frequency_cm-1": 194, "symmetry": "Bg", "kinetic_energy_and_motion": "Ti 83%, Te 17%; stretches Ti–Te"}, {"frequency_cm-1": 224, "symmetry": "Ag", "kinetic_energy_and_motion": "Ti 83%, Te 17%; stretches Ti–Te"}, {"frequency_cm-1": 239, "symmetry": "Ag", "kinetic_energy_and_motion": "Ti 84%, Te 16%; stretches Ti–Te"}], "optical_modes_by_where_symmetry_allows_them": {"Raman": "6Ag + 3Bg", "infrared": "3Au + 6Bu"}}, "structure": {"cell": {"a": 14.707, "b": 3.875, "c": 7.056, "beta": 119.29}, "sites": [["Ti", "2a", 0, 0, 0], ["Ti", "4i", 0.2496, 0, 0.2021], ["Te", "4i", 0.1099, 0, 0.7684], ["Te", "4i", 0.3639, 0, 0.6956]], "relaxed_in": "r²SCAN", "starting_structure": "a calculated one from the Alexandria database"}, "ground_state": {"method": "r²SCAN", "program": "dft", "energy_above_hull_meV_per_atom": 0, "magnetic_order": "ferrimagnetic", "kind_of_order_is_decided_in_this_method": false}, "notes_on_the_results": {"notes": ["In r²SCAN the crystal has no gap, so any laser would be in resonance.", "Its harmonic spectrum, by frozen waves, isn't settled, since shifts of the atoms by about 0.003 Å changed the energy or the moments by more than harmonic forces allow. So its stability isn't known, and the same may have spoilt the numbers here.", "The remaining notes are on the crystal's structure and ground state.", "The crystal's relaxation moved far from the starting structure.", "The magnetic order is undecided, since the lowest states are too close to rank with confidence."]}, "run_times": {"this_property": ["r²SCAN finite-difference Γ-point phonons with their ground state, with its SCF unconverged (7 atoms, 512 k-points, spin-polarised): 2.3 min on 16 vCPUs (Intel Xeon).", "r²SCAN finite-difference Γ-point phonons with their ground state (7 atoms, 512 k-points, spin-polarised): 20 min on 16 vCPUs (Intel Xeon).", "Together these used 5.9 vCPU-hours."]}}